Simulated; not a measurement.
{"formula": "AuSb2O6", "space_group": "P2_1/c", "property": "Mössbauer parameters", "of": {"nucleus": "197Au"}, "method": {"name": "r²SCAN", "program": "dft", "known_error": "Those of linear gold(I) were 11 to 38% too small, and those of square-planar gold(III) up to 1.9 mm/s off, most of all where the measured one is near zero. These runs use the DFT code's usual PAW data, as the ground state did."}, "notes": ["The hyperfine field rests on the calculated magnetic order, leaves out its orbital and dipolar parts, which can be as large, and isn't given as a value. It has hardly been tested at this nucleus, and may be several times off.", "Spin–orbit coupling is left out, which can move the gradients at and beside Au and Sb. In our tests it moved some heavy elements' by next to nothing, and Bi's in Bi₂Se₃ by over half.", "The gradients are those of the magnetic state, whose order, uneven filling of the orbitals or slight distortion can give a site a gradient or an asymmetry that the structure's symmetry forbids.", "The line was fitted to shifts from −1.47 to +2.45 mm/s, so one outside that range may be further off.", "The remaining notes are on the crystal's structure and ground state.", "Without a U, r²SCAN can turn an insulating oxide or halide with moments into a metal.", "r²SCAN can give a metal moments that are too large, or that the real one lacks, and can choose the wrong order."], "caution": "The crystal's structure or ground state is in some doubt; see the notes after the results.", "values": {"sites": {"Au": {"isomer_shift_mm_per_s": null, "quadrupole_splitting_mm_per_s": -1.73, "Vzz_1e21_V_per_m2": -16.2, "asymmetry": 0.24, "Vzz_axis": "at 83° to its shortest bond (to O)", "contact_hyperfine_field_T": null}}}, "structure": {"cell": {"a": 4.805, "b": 4.778, "c": 10.656, "beta": 114.89}, "sites": [["Au", "2a", 0, 0, 0], ["Sb", "4e", 0.3335, 0.0296, 0.3315], ["O", "4e", 0.0046, 0.1905, 0.8212], ["O", "4e", 0.3256, 0.6914, 0.9934], ["O", "4e", 0.3747, 0.2147, 0.6973]], "relaxed_in": "r²SCAN", "starting_structure": "a guess, made by putting other elements into another crystal's structure, and relaxing or resizing it with learned potentials"}, "ground_state": {"method": "r²SCAN", "program": "dft", "energy_above_hull_meV_per_atom": 95, "magnetic_order": "antiferromagnetic"}, "notes_on_the_results": {"notes": ["The parameters are for atoms at rest. Velocities are for the γ ray of 77.3 keV. The splitting has the sign of eQVzz, for the ground level's tabulated quadrupole moment Q of +547 mb (Stone, IAEA, INDC(NDS)-0833, 2021).", "At Au the isomer shift comes out as −3.96 mm/s.", "At Au the calculation gives a contact hyperfine field of size 104.5 T.", "By Löwdin's projections in the DFT code, Au's d orbitals hold 9.29 electrons, and dxy + dx²−y² − (dxz + dyz)/2 − dz² is −0.51, with z along the axis of Vzz. These counts move charge from anions to cations, so they compare only between sites with like neighbours, and to about 0.03 electron. A positive imbalance makes Vzz more positive, but uneven p orbitals, which aren't counted, often outweigh it.", "The isomer shift is against a source in Pt, from the density at the nucleus by a straight line that is fitted to the measured shifts of 12 sites. It misses those by nearly a fifth of their range, so the shift isn't given as a value.", "The remaining notes are on the crystal's structure and ground state.", "Learned potentials relaxed some other structures of this formula and put them higher, and DFT didn't calculate them, so one may still be lower."]}, "run_times": {"this_property": ["r²SCAN single point with electric field gradients (36 atoms, 240 k-points, spin-polarised): 2.2 min on 16 vCPUs (Intel Xeon).", "r²SCAN single point with electric field gradients on a coarser k-mesh as a check (36 atoms, 120 k-points, spin-polarised): 1.7 min on 16 vCPUs (Intel Xeon).", "r²SCAN single point (36 atoms, 224 k-points, spin-polarised): 85 s on 16 vCPUs (AMD EPYC).", "Together these used 85 vCPU-minutes."]}}